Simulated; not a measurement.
{"property": "migration barrier of a dopant or an impurity", "host": "ZrSiO4", "host_structure": "zircon-type", "guest": "Mo", "defect": "interstitial Mo", "charge": 6, "unpaired_electrons": 0, "choice_of_charge": "A rough first look in r²SCAN tried the charges +6, +5, +4, +3 and +2. This one was taken as the lowest of those over part of the gap. It needn't be the stable one at a given Fermi level.", "definition": "The highest point of the lowest path that was found on which the guest can travel without end in at least one direction, counted from the defect's lowest form (a form is a relaxed local minimum), at a fixed charge and spin. As for diffusion in equilibrium, the path needn't pass through that form, though a guest that starts there has to get out of it first. The guest may take a host atom's site while that atom stays beside it (within 3.3 Å for the lowest form, unless the path has a lower one, and about 4.7 Å on the way, or 0.3 Å more in the larger cell). It leaves out the energy to form the defect, and any trapping at others.", "method": "Plane-wave PAW DFT in our DFT code, on the host's r²SCAN lattice, with the supercell fixed and all atoms free. Forms were relaxed from many starts and joined by climbing-image elastic bands, in r²SCAN at 420 eV, in 96 sites with one mean-value k-point. The search then went on from its low forms and hops in 324 sites with the Γ point. In all it took 141 relaxations and 116 bands in r²SCAN. r²SCAN's barrier is from single points on the deciding structures, at 520 eV with one mean-value k-point. HSE06's adds to each of those the change from r²SCAN to HSE06 in the 96-site cell, where both relaxed the forms and the bands. HSE06 had no search of its own. The barrier has no spin polarisation. Single points at 420 eV, with the searches' k-points, then tested the lowest form and the highest saddle against r²SCAN's triplet and, if that lay under 2.5 eV above, against a start with opposite spins. Warnings about magnetism can come from those. A charged cell has a uniform background, and no correction, which would nearly cancel in a barrier. There is no zero-point, thermal, spin–orbit or added dispersion term.", "known_errors": "Against measured barriers of interstitials, r²SCAN missed 13 in covalent semiconductors, mostly silicon, by 0.11 eV on average (at worst 0.75 too low); 5 of H, Li and He in TiO₂, SnO₂ and In₂O₃ by 0.42 eV on average (at worst 1.15 too low); and 10 loosely measured ones, most in nitrides, by 0.43 eV on average (at worst 1.15 too low). HSE06 did about as well. None was of a halogen or in HfO₂, ZrO₂ or Al₂O₃, and a measured barrier can include trapping or be along a harder direction. The search can miss a lower form or path. A second one, with other random starts and twice the effort, moved 3 of 97 barriers by over 0.1 eV. VASP, on the same structures, came within 0.02 eV of 18 r²SCAN barriers of closed-shell defects in hosts with a gap, on average, and 0.11 at worst.", "migration_barrier_eV": {"r2SCAN": 1.39, "HSE06": 1.4}, "r2SCAN_barrier_is_for_travel": "along [0 0 1]", "directions": {"about": "These are r²SCAN's as relaxed, and those by extent count from form A. Directions and planes are in the conventional cell, and stand for their equivalents, which together may span more dimensions than one path does. All but the lowest had a lighter search, and so are upper bounds.", "r2SCAN_barriers_by_extent_of_travel_eV": {"along [0 0 1]": 1.39, "in all three dimensions": 3.39}}, "path": {"about": "Structures and energies here are r²SCAN's as relaxed, before the final single points, and energies count from form A. A letter stands for all of a form's copies by symmetry, and a hop may be taken either way. Up to five of the lowest forms are listed, with those on the path. Other atoms than those named may lie well off their sites.", "forms": {"A": {"r2SCAN_energy_eV": 0.0, "is": "Mo between the sites. Nearest to the guest are 4 O at 1.75 to 1.82 Å."}, "B": {"r2SCAN_energy_eV": 0.14, "is": "Mo between the sites. Nearest to the guest are 4 O at 1.79 to 1.81 Å."}, "C": {"r2SCAN_energy_eV": 0.84, "is": "Mo between the sites. Nearest to the guest are 5 O at 1.74 to 2.03 Å."}, "D": {"r2SCAN_energy_eV": 0.92, "is": "Mo between the sites. Nearest to the guest are 5 O at 1.74 to 2.04 Å."}, "E": {"r2SCAN_energy_eV": 1.45, "is": "Mo between the sites. Nearest to the guest are 3 O at 1.77 to 1.78 Å and 2 O at 2.11 to 2.20 Å."}}, "hops": [{"hop": 1, "between": ["A", "D"], "largest_moves": "Si by 1.4 Å and Mo by 0.8 Å", "r2SCAN_energies_along_it_eV": [0.0, 0.64, 1.08, 1.23, 1.19, 1.16, 1.08, 0.92]}, {"hop": 2, "between": ["C", "D"], "largest_moves": "Si by 0.8 Å and O by 0.8 Å", "r2SCAN_energies_along_it_eV": [0.84, 1.07, 1.39, 1.05, 0.92], "is_the_highest": true}, {"hop": 3, "between": ["C", "C"], "largest_moves": "Mo by 0.9 Å", "r2SCAN_energies_along_it_eV": [0.84, 1.3, 1.3, 1.07, 0.84]}], "a_sequence_of_hops_that_repeats": [1, 2, 3, 2, 1], "at_the_highest_saddle": "Nearest to the guest are 5 O at 1.74 to 2.03 Å."}, "r2SCAN_as_relaxed_by_sites_in_the_supercell_eV": {"96": 1.39, "324": 1.39, "96, for the larger cell's form and saddle": 1.39}, "structures": {"about": "The cells are the host's r²SCAN ones. The atoms are those within 4.5 Å of the guest, in Å from it, as r²SCAN relaxed them. The saddle needn't lie beside the lowest form.", "space_group": "I4_1/amd (141)", "conventional_cell_ang": [[6.624, 0.0, 0.0], [0.0, 6.624, 0.0], [0.0, 0.0, 5.988]], "supercell_ang": [[-9.935, 9.935, 8.982], [9.935, -9.935, 8.982], [9.935, 9.935, -8.982]], "lowest_form": ["Mo 0.00 0.00 0.00", "O -1.41 -0.99 -0.31", "O 1.41 -0.99 0.31", "O -0.23 0.57 1.72", "O 0.23 0.57 -1.72", "O 1.79 1.54 0.36", "O -1.79 1.54 -0.36", "Zr -1.77 0.30 -2.45", "Zr 1.77 0.30 2.45", "O 0.43 -3.06 -1.17", "O -0.43 -3.06 1.17", "Si 2.94 1.57 -0.77", "Si -2.94 1.56 0.77", "O 2.92 0.46 -1.90", "O -2.92 0.46 1.90", "O -1.65 -1.79 -2.68", "O 1.65 -1.79 2.68", "Zr 1.67 -3.16 0.77", "Zr -1.67 -3.16 -0.77", "O 0.48 3.63 -1.14", "O -0.48 3.63 1.15", "O -1.67 2.43 -2.71", "O 1.67 2.43 2.72", "O 1.63 -1.73 -3.25", "O -1.63 -1.73 3.25", "Si 1.65 -3.00 -2.23", "Si -1.65 -3.00 2.23", "Zr -1.60 3.73 -0.90", "Zr 1.60 3.73 0.90", "Zr 1.68 0.29 -3.80", "O 3.73 0.13 1.85", "Zr -1.68 0.29 3.80", "O -3.73 0.13 -1.85", "O -0.44 0.29 -4.19", "O 0.44 0.29 4.19", "O 2.87 -3.00 -1.15", "O -2.87 -3.00 1.15", "O 1.53 2.36 -3.36", "O -1.53 2.36 3.36", "O 2.88 3.18 -1.26", "O -2.88 3.18 1.26"], "highest_saddle": ["Mo 0.00 0.00 0.00", "O 0.13 -1.11 1.34", "O 1.60 0.05 -0.73", "O -1.91 -0.16 -0.05", "O 0.22 1.71 0.86", "O -0.43 -1.07 -1.67", "O -0.61 1.81 -1.41", "Si -1.97 -1.58 -1.27", "Zr 1.64 2.25 -1.27", "Zr -2.11 2.20 0.45", "O -1.93 0.82 2.27", "O 1.68 -2.54 -0.75", "Zr -2.06 -1.36 2.00", "Si 1.55 2.00 1.93", "O -1.99 -2.58 -0.03", "Zr 1.56 -1.29 -2.69", "O 1.55 0.76 2.95", "O 2.72 -1.46 1.57", "O 2.65 2.10 0.76", "O 1.47 0.86 -3.04", "Si -1.83 2.00 -2.55", "Si 2.75 -2.55 0.42", "O -3.11 -1.02 -2.22", "O -3.06 2.05 -1.50", "Zr 1.49 -1.28 3.50", "O -0.66 -1.24 3.77", "O -1.81 0.82 -3.67", "O 3.55 -1.12 -2.22", "Si -1.88 2.02 3.39", "O -1.88 3.25 2.31", "O 1.38 4.16 -0.66", "O 3.61 2.05 -1.57", "O -4.02 -1.23 1.48"]}, "warnings_in_any_run_including_those_set_aside": {"cutoff_below_recommended": "The cutoff of 420 eV is below the recommended 500 eV.", "changed_orbitals": "An atom's p, d or f electrons moved to other orbitals or atoms between two SCF runs.", "neb_end_point": "The last end point is at least 0.770 eV higher than another geometry on the same side of the energy maximum, so the barrier from this end point is underestimated.", "barrier_in_doubt": "The path is highest at an end point, so it has no barrier, to the accuracy of force_tolerance.", "lost_moment": "An atom or the cell lost its initial magnetic moment."}, "run_times": ["a first look at one charge, with several r²SCAN relaxations side by side, in our DFT code (97 atoms): 401 s on 16 vCPUs (AMD EPYC).", "a stretch of the search, which is many r²SCAN relaxations and elastic bands, in our DFT code, 3 runs (97 to 325 atoms): 3,183 to 6,123 s each on 16 vCPUs (AMD EPYC).", "r²SCAN single point, in our DFT code, 2 runs (97 atoms): 17 to 18 s each on 16 vCPUs (AMD EPYC).", "r²SCAN single point, at the higher cutoff and on the finer mesh, in our DFT code, 5 runs (325 atoms): 99 to 133 s each on 16 vCPUs (AMD EPYC).", "relaxations in r²SCAN and then in HSE06, in our DFT code, 2 runs (97 atoms): 70 to 83 s each on 16 vCPUs (AMD EPYC).", "elastic bands in r²SCAN and then in HSE06, with their ends' relaxations, in our DFT code, 3 runs (97 atoms): 302 to 530 s each on 16 vCPUs (AMD EPYC).", "HSE06 single point, in our DFT code (97 atoms): 60 s on 16 vCPUs (AMD EPYC).", "r²SCAN single points that test a closed shell against spin-polarised states, in our DFT code, 2 runs (97 to 325 atoms): 59 to 327 s each on 16 vCPUs (AMD EPYC).", "r²SCAN and HSE06 single points that test a closed shell against spin-polarised states, in our DFT code (97 atoms): 210 s on 16 vCPUs (AMD EPYC)."]}